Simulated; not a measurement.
{"formula": "Bi2MnS4", "space_group": "Fd-3m", "property": "lattice thermal conductivity", "of": {"temperature_K": 600}, "method": {"name": "the phonons' Boltzmann equation with three-phonon, four-phonon and isotope scattering but none by spins, and wave-like tunnelling between branches, on forces from r²SCAN+rVV10", "program": "The DFT code, phono3py 4.13 and FourPhonon 1.3, with our own scripts for the force constants", "known_error": "In our tests near 300 K, some in PBEsol, crystals that were too anharmonic for this method or had imaginary modes came out at 0.3 to 4 times the measured value."}, "notes": ["The crystal is taken as perfectly ordered, and any mixing of its elements on one kind of site, as in a solid solution, would usually lower the conductivity, and greatly if their masses differ widely.", "The forces are those of the antiferromagnetic state that was calculated, at 0 K. Heat that the spins carry is left out, and so is their scattering of phonons. That scattering would lower the lattice's part, above all where the spins are disordered. In our test at 300 K, MnF₂, MnO and MnTe, and NiO and Fe₂O₃ with a U, came out at 0.7 to 1.4 times their measured conductivities, but Cr₂O₃ at 3.4 times.", "Wavevectors q are in the reciprocal axes of the conventional cell.", "The vibrations are calculated without spin–orbit coupling, which can shift them with such heavy atoms.", "The remaining notes are on the crystal's structure and ground state.", "Without spin–orbit coupling, the gap in r²SCAN+rVV10 of a compound of Pb, Bi or Po can be far wider than the real one, as it is in PbTe and Bi₂Te₃.", "With spin–orbit coupling a gap in r²SCAN+rVV10 is usually too narrow, so it needn't be nearer the real one than the gap without.", "r²SCAN+rVV10 can choose the wrong magnetic order, or give one to a crystal that really has none."], "caution": "Some of these results are doubtful; see the notes after them.", "structure": {"origin_choice": 2, "cell": {"a": 11.227}, "sites": [["Bi", "16c", 0, 0, 0], ["Mn", "8b", 0.375, 0.375, 0.375], ["S", "32e", 0.2505, 0.2505, 0.2505]], "relaxed_in": "r²SCAN+rVV10", "starting_structure": "a calculated one from the Alexandria database"}, "values": {"conductivity_W_per_m_K": null}, "ground_state": {"method": "r²SCAN+rVV10", "program": "dft", "energy_above_hull_meV_per_atom": 49, "magnetic_order": "antiferromagnetic"}, "notes_on_the_results": {"notes": ["The conductivity isn't settled, since in displacements as large as thermal motion's at 600 K the cubic forces are 30.9% of the harmonic ones, and we trust force constants of the lattice at rest only up to 30%. The fitted force constants give no imaginary phonon.", "Its phonons' widths are on average 9.3% of their frequencies, where we trust this perturbation theory only up to 8%. The solution itself came to 1.19 W/(m K), as a mean over directions. That and the figures below may be far off, and count as no values. In our tests, crystals that were too anharmonic mostly came out at 0.4 to 0.9 times their measured conductivities, but CuI at 4 times. The force constants were fitted to the forces in 44 randomly displaced supercells, with Born charges found by perturbation theory with PBEsol+U, on the crystal as relaxed in that, with a U of 3.9 eV on Mn.", "The heat capacity is 1.61 MJ/(m³ K). In displacements as large as classical thermal motion's, the cubic forces are 31% of the harmonic ones. The strongest bonds set that figure, which says little of a loosely held atom. Over all the modes, most of which carry little heat, the phonons' widths are on average 9.3% of their frequencies. Four-phonon collisions make 26% of the scattering of those that carry the heat.", "Half of the heat is carried by phonons below 37 cm⁻¹, and nine tenths below 81, in a spectrum that reaches 310 and whose widest gap runs from 230 to 258. Half is carried by free paths of over 16 nm, in modes that hold 0.58% of the heat capacity. Half is carried by phonons that are faster than 1.7 km/s, and half by those that live longer than 8.2 ps. These medians follow whichever modes still carry the heat, so more scattering can raise them.", "By frequency, in steps of 20 cm⁻¹ from zero, the shares of the heat are 26, 34, 21, 9, 4, 0 and 1%, with 5% above 140. By branch, counted from the lowest at each wavevector, the first 6 carry 14, 17, 6, 9, 4 and 23%, and the other 36 together 27%.", "These are the 8 modes with the largest shares of the heat on this mesh of 729 wavevectors, each with its number of equivalent wavevectors, its frequency, speed and lifetime, and their joint share: branch 6 at q = (2/9, 0, 0), ×6, 25 cm⁻¹, 3.7 km/s, 29 ps, 7.6%; branch 6 at q = (1/3, 1/9, 1/9), ×24, 42 cm⁻¹, 3.5 km/s, 8.9 ps, 6.1%; branch 6 at q = (2/9, 2/9, 0), ×12, 37 cm⁻¹, 3.6 km/s, 15 ps, 6.0%; branch 2 at q = (1/9, 1/9, 1/9), ×8, 10 cm⁻¹, 1.7 km/s, 62 ps, 4.5%; branch 1 at q = (1/9, 1/9, 1/9), ×8, 10 cm⁻¹, 1.7 km/s, 62 ps, 4.5%; branch 2 at q = (1/3, 1/9, 1/9), ×24, 20 cm⁻¹, 1.8 km/s, 21 ps, 3.9%; branch 4 at q = (1/9, 1/9, 1/9), ×8, 23 cm⁻¹, 4.0 km/s, 8.2 ps, 3.4%; branch 1 at q = (2/9, 2/9, 0), ×12, 15 cm⁻¹, 1.6 km/s, 32 ps, 2.6%. The modes nearest Γ also stand for the longer waves that the mesh misses, so their shares, and those of the lowest frequencies, depend on the mesh. The four-phonon rates are sampled at random, so the lifetime and share of a mode that is scattered mostly that way can be far off.", "It would be 35% higher without four-phonon scattering, the same with one isotope of each element, and the same by relaxation times, which treat every collision as resisting the flow. Tunnelling between modes gives 26% of it, or 0.31 W/(m K), which is left out of the shares of the heat above. Our own correction for the longest sound waves, which phono3py's mesh samples poorly, gives 10% of the conductivity. In grains of 100 nm, whose walls scatter every phonon, it is 0.98 W/(m K), or 82% as much. That includes 0.31 W/(m K) of tunnelling, which was calculated again with the walls' scattering added to the modes' widths. Of the heat in those grains, tunnelling aside, half is carried below 39 cm⁻¹ and nine tenths below 88, and the lowest three branches carry 33%. Tunnelling isn't calculated again for the mean values without four-phonon scattering and with one isotope of each element, but is held at 0.31 W/(m K).", "By the fitted force constants, the lowest optical mode at Γ is 23 cm⁻¹, with 95% of its kinetic energy on Bi; and the lowest mode of the waves that double the cell, at L, is 22 cm⁻¹, moving the atoms mostly across the wavevector, with 94% of its kinetic energy on Bi. Under 40 cm⁻¹ the fit can be off by tens of cm⁻¹, and can hide a weak instability. A mode can be low because its atoms are heavy, so these shares needn't show which atom is held most loosely.", "At 600 K its phonons are strongly damped. Heat then also shifts their frequencies, which is left out, and can change the value by a third or more.", "A separate calculation of its harmonic spectrum, by frozen waves, found no imaginary mode at its own wavevectors.", "The remaining notes are on the crystal's structure and ground state.", "Another structure of this formula, one built by analogy with a form of MnSb₂S₄, in space group C2/m, lies 49 meV per atom below the crystal."]}, "run_times": {"this_property": ["Drawing of randomly displaced supercells: 1 s on 4 vCPUs (Intel Xeon).", "r²SCAN+rVV10 single point, 48 runs (spin-polarised): from 8 s (42 atoms, 4 k-points) to 55 s (70 atoms, 12 k-points) on 16 vCPUs, summing to 17 min.", "PBEsol+U single point, 2 runs (14 atoms, spin-polarised): 8 s (3×3×3 k-mesh) and 13 s (5×5×5 k-mesh) on 4 vCPUs (Intel Xeon).", "PBEsol+U relaxation (14 atoms, 3×3×3 k-mesh, spin-polarised, 5 steps): 13 s on 4 vCPUs (Intel Xeon).", "PBEsol+U single point with band energies, 2 runs (14 atoms, 5×5×5 k-mesh, spin-polarised): 16 s (bands at 8 k-points) and 23 s (bands at 21 k-points) on 4 vCPUs (Intel Xeon).", "PBEsol+U DFPT permittivity and Born charges with their ground state (14 atoms, 4×4×4 k-mesh, further k-points of its own for the field's response, spin-polarised): 31 s on 16 vCPUs (Intel Xeon).", "phono3py and FourPhonon, phonon Boltzmann transport with three-phonon scattering and randomly sampled four-phonon processes, after a fit of force constants to given forces (14 atoms, 729 three-phonon q-points): 80 s on 16 vCPUs (AMD EPYC).", "Together these used 5.2 vCPU-hours."]}}